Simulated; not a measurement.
{"formula": "Ba2ZnSbP", "space_group": "P2_1/m", "property": "orbital make-up of the electronic states", "method": {"name": "r²SCAN+rVV10, with Löwdin's projections of the states", "program": "our DFT code", "known_error": "In our tests on 61 crystals, our DFT code and VASP agreed within 0.05 eV on a centre and 1 point on a share nine times in ten, but another choice of orbitals often changes a share by 10 to 60% of itself, and typically moves a centre by 0.1 eV, or by 0.3 for an early metal's d and 0.7 for a metal's p."}, "notes": ["Our DFT code projects the states on free atoms' orbitals, made orthogonal by Löwdin's method, and our own script averages over energy, so counts and shares are approximate.", "A shell's centre is the mean energy of the middle 80% of its filled states, over all its element's atoms, and its marks are the means around their 10% and 90% points. Its count includes its share of the bonds, so a formally empty shell has one too.", "In our tests against measurement (in arXiv:1505.05245 and arXiv:2007.11150), r²SCAN put the d states of Zn and Cd 1.6 to 3.2 eV too high.", "Energies are from the valence-band top, and states are counted down to −17 eV. A shell may have gaps between its marks, so its centre is a mean and needn't be a level. Weight in a distant band can pull a mark far out, and the centre too.", "The shares of the highest filled and the lowest empty state are means over any states that are degenerate with them. Those within 0.3 eV can differ, since a flatter band nearby can outweigh that state.", "The rest of the states lies in shells that aren't named, such as most elements' outer s, or in no orbital, as between the atoms. Most metals' empty p shells aren't projected on, so their neighbours' counts and shares take in part of that weight.", "The empty d shell of Ba is projected on for the shares, and not for the counts.", "The d shell of Ba is wide enough to take in part of the neighbours' states, so its weight in the filled states can be too high.", "These states are calculated without spin–orbit coupling, which would split Ba 5p and Sb 5p.", "The remaining notes are on the crystal's structure and ground state.", "Without spin–orbit coupling, a narrow gap in r²SCAN+rVV10 of a compound of Sb, Te, Hg or Tl can be too wide as well as too narrow."], "values": {"filled_shells": {"Ba 5p": {"electrons_per_atom": 6.0, "centre_eV": -13.41, "lower_mark_eV": -13.7, "upper_mark_eV": -12.9}, "Zn 3d": {"electrons_per_atom": 10.0, "centre_eV": -7.24, "lower_mark_eV": -7.6, "upper_mark_eV": -7.0}, "Sb 5s": {"electrons_per_atom": 1.8, "centre_eV": -8.79, "lower_mark_eV": -9.4, "upper_mark_eV": -6.1}, "Sb 5p": {"electrons_per_atom": 4.7, "centre_eV": -1.74, "lower_mark_eV": -3.9, "upper_mark_eV": -0.8}, "P 3p": {"electrons_per_atom": 4.9, "centre_eV": -1.53, "lower_mark_eV": -4.0, "upper_mark_eV": -0.7}}, "shares_within_0.3_eV_of_the_valence_band_top_percent": {"Sb 5p": 43, "P 3p": 41, "Ba 5d": 9, "Zn 3d": 2, "the rest": 5}, "shares_within_0.3_eV_of_the_conduction_band_bottom_percent": {"Ba 5d": 75, "P 3p": 4, "Sb 5p": 3, "the rest": 18}, "shares_of_the_highest_filled_state_percent": {"Sb 5p": 48, "P 3p": 43, "Ba 5d": 2, "Zn 3d": 2, "the rest": 4}, "shares_of_the_lowest_empty_state_percent": {"Ba 5d": 77, "P 3p": 2, "Sb 5p": 1, "the rest": 19}}, "structure": {"cell": {"a": 7.73, "b": 4.583, "c": 9.902, "beta": 106.8}, "sites": [["Ba", "2e", 0.1944, 0.25, 0.396], ["Ba", "2e", 0.2333, 0.25, 0.9665], ["Zn", "2e", 0.5196, 0.25, 0.7391], ["Sb", "2e", 0.6732, 0.25, 0.3034], ["P", "2e", 0.8245, 0.25, 0.8259]], "relaxed_in": "r²SCAN+rVV10", "starting_structure": "a calculated one from the Alexandria database"}, "ground_state": {"method": "r²SCAN+rVV10", "program": "our DFT code", "energy_above_hull_meV_per_atom": 8, "magnetic_order": "none"}, "notes_on_the_results": {"notes": ["The highest energy at which Ba 5p holds most of the states is −13.06 eV, and the next band begins 3.10 eV above that."]}, "run_times": {"this_property": ["Our DFT code, r²SCAN+rVV10 single point with density of states, 2 runs (10 atoms, 84 k-points, 576-point k-mesh for the density of states): 35 to 36 s each on 16 vCPUs (AMD EPYC).", "Of these, the runs added for the analysis of the shells (methods run: r²SCAN+rVV10) used 9.3 vCPU-minutes.", "Of these, the runs added for the analysis of the band edges (methods run: r²SCAN+rVV10) used 9.6 vCPU-minutes.", "A calculation may also rest on runs that weren't added for it."]}}